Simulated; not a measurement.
{"formula": "RbYMgTe3", "space_group": "Cmcm", "property": "Bader charges", "method": {"name": "r²SCAN+rVV10, with Bader's analysis of the density", "program": "our DFT code", "known_error": "In our tests on over 100 crystals, our DFT code's and VASP's mean charges of an element differed by 0.01 e in the median, and by about 0.3 e at most, in perchlorates, where our DFT code's match a calculation with all the electrons."}, "notes": ["Sites are numbered by element in the order of the structure's list, and are given only where an element's atoms differ by 0.05 e or more.", "A Bader charge is not an oxidation state: in a salt it's usually smaller, and in an alloy it also counts how the atoms share the space.", "Our own script averages the atoms' charges, and gives any maximum of the density on a bond between two like atoms of a non-metal or metalloid to those atoms.", "The values leave out spin–orbit coupling.", "The remaining notes are on the crystal's structure and ground state.", "The gap in r²SCAN+rVV10 is typically 20 to 30% too narrow, by our tests.", "With spin–orbit coupling a gap in r²SCAN+rVV10 is usually too narrow, so it needn't be nearer the real one than the gap without."], "structure": {"cell": {"a": 4.492, "b": 15.985, "c": 11.787}, "sites": [["Rb", "4c", 0, 0.2526, 0.25], ["Y", "4a", 0, 0, 0], ["Mg", "4c", 0, 0.5376, 0.25], ["Te", "4c", 0, 0.933, 0.25], ["Te", "8f", 0, 0.3713, 0.5525]], "relaxed_in": "r²SCAN+rVV10", "starting_structure": "a calculated one from the Alexandria database"}, "values": {"mean_charges_e": {"Rb": 0.81, "Y": 1.88, "Mg": 1.6, "Te": -1.43}, "charges_of_unlike_sites_e": {"Te1": -1.49, "Te2": -1.4}, "mean_basin_volumes_Å3": {"Rb": 29.8, "Y": 16.6, "Mg": 7.0, "Te": 52.8}}, "ground_state": {"method": "r²SCAN+rVV10", "program": "our DFT code", "energy_above_hull_meV_per_atom": 9, "magnetic_order": "none"}, "run_times": {"this_property": ["Our DFT code, r²SCAN+rVV10 single point with Bader charges (12 atoms, 120 k-points): 50 s on 4 vCPUs (Intel Xeon)."]}}